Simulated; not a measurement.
{"formula": "C9H13Cl2N3O4PtS", "space_group": "P-1", "property": "band gap", "method": {"name": "HSE06, without phonons or spin–orbit coupling, but for the values that name the coupling", "program": "dft", "known_error": ""}, "notes": ["If this gap lies between the filled and the empty d levels of Pt, excitations within that shell can absorb light far below it.", "The change that spin–orbit coupling makes to the gap is from HSE06 made self-consistent with it.", "Coordinates of k are in the reciprocal axes of the conventional cell."], "structure": {"cell": {"a": 6.885, "b": 9.259, "c": 12.58, "alpha": 93.51, "beta": 95.69, "gamma": 111.52}, "sites": [["N", "2i", 0.0772, 0.1901, 0.0552], ["N", "2i", 0.2441, 0.9007, 0.4918], ["N", "2i", 0.3249, 0.1627, 0.5432], ["H", "2i", 0.0108, 0.1251, 0.6733], ["H", "2i", 0.0053, 0.595, 0.1785], ["H", "2i", 0.051, 0.5591, 0.3163], ["H", "2i", 0.1163, 0.4518, 0.2119], ["H", "2i", 0.1452, 0.9737, 0.1645], ["H", "2i", 0.1598, 0.7894, 0.5044], ["H", "2i", 0.2128, 0.7313, 0.8547], ["H", "2i", 0.2973, 0.9209, 0.4197], ["H", "2i", 0.3012, 0.73, 0.0661], ["H", "2i", 0.3502, 0.8175, 0.6855], ["H", "2i", 0.3633, 0.2768, 0.4215], ["H", "2i", 0.4226, 0.207, 0.8847], ["H", "2i", 0.4203, 0.5891, 0.0914], ["Pt", "2i", 0.4201, 0.3596, 0.6443], ["C", "2i", 0.0241, 0.8728, 0.8524], ["C", "2i", 0.0322, 0.0149, 0.1957], ["C", "2i", 0.0537, 0.0388, 0.7128], ["C", "2i", 0.1052, 0.5624, 0.2375], ["C", "2i", 0.1663, 0.8149, 0.8134], ["C", "2i", 0.186, 0.9751, 0.6682], ["C", "2i", 0.2432, 0.8638, 0.7189], ["C", "2i", 0.2561, 0.0166, 0.5634], ["C", "2i", 0.4213, 0.7043, 0.1158], ["O", "2i", 0.0294, 0.291, 0.0126], ["O", "2i", 0.2078, 0.1416, 0.025], ["O", "2i", 0.3452, 0.8596, 0.2783], ["O", "2i", 0.3761, 0.179, 0.4384], ["S", "2i", 0.3622, 0.7079, 0.2499], ["Cl", "2i", 0.1977, 0.4352, 0.5263], ["Cl", "2i", 0.486, 0.4073, 0.2476]], "relaxed_in": "r²SCAN+rVV10", "starting_structure": "a measured one from the Crystallography Open Database"}, "values": {"band_gap_eV": 2.64, "gap_type": "indirect, but nearly direct", "valence_top_at": "zone-boundary point k = (0.5, −0.5, 0)", "conduction_bottom_at": "zone-boundary point k = (0.5, 0, 0)", "least_direct_gap_eV": 2.65, "least_direct_gap_at": "zone-boundary point k = (0.5, −0.5, 0)", "band_gap_with_spin_orbit_eV": 2.61, "least_direct_gap_with_spin_orbit_eV": 2.62}, "ground_state": {"method": "r²SCAN+rVV10", "program": "dft", "energy_above_hull_meV_per_atom": 392, "band_gap_eV": 1.66, "band_gap_with_spin_orbit_eV": 1.63, "magnetic_order": "none"}, "run_times": {"this_property": ["HSE06 single point with band energies (66 atoms, 12 k-points, bands at 6 k-points): 58 s on 32 vCPUs (Intel Xeon).", "HSE06 single point with band energies (66 atoms, 6 k-points, bands at 2 k-points): 81 s on 16 vCPUs (Intel Xeon).", "HSE06+SOC single point with band energies (66 atoms, 6 k-points, bands at 2 k-points): 2.9 min on 32 vCPUs (Intel Xeon).", "Together these used 2.4 vCPU-hours."]}}